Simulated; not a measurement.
{"formula": "YNiCuSn2", "space_group": "I-4m2", "property": "electric field gradients and quadrupole couplings", "method": {"name": "r²SCAN", "program": "our DFT code", "known_error": "In our tests on 74 crystals, 83 quadrupole couplings of various elements lay typically 10% from the measured ones, and within 25% four times in five, though small ones can be far off."}, "notes": ["The gradients are for atoms at rest. Vzz is the tensor's principal value of largest size. A coupling is the size of eQVzz/h, for the isotope's tabulated quadrupole moment Q (Stone, IAEA, INDC(NDS)-0833, 2021).", "Spin–orbit coupling is left out, which can move the gradients at and beside Sn. In our tests it moved some heavy elements' by next to nothing, and Bi's in Bi₂Se₃ by over half.", "The gradient at Ni is less sure than the known error says. In our repeats of gradients over 0.3 × 10²¹ V/m² that passed our other checks, our DFT code's and VASP's sizes differed by over a quarter at 17 of 48 sites of Ni and 12 of 44 of Ir, against 4% of all others."], "caution": "Some of these results are doubtful; see the notes after them.", "values": {"sites": {"Y": {"Vzz_1e21_V_per_m2": 0.63, "asymmetry": 0.0}, "Ni": {"Vzz_1e21_V_per_m2": 0.31, "asymmetry": 0.0, "isotope": "61Ni", "quadrupole_coupling_size_MHz": 1.2, "highest_NQR_line_MHz": 0.598}, "Cu": {"Vzz_1e21_V_per_m2": 0.2, "asymmetry": 0.0, "Vzz_axis": "along c", "isotope": "63Cu", "quadrupole_coupling_size_MHz": 1.04, "highest_NQR_line_MHz": 0.519}, "Sn": {"Vzz_1e21_V_per_m2": 10.7, "asymmetry": 0.42}}}, "structure": {"cell": {"a": 4.305, "c": 10.767}, "sites": [["Y", "2a", 0, 0, 0], ["Ni", "2c", 0, 0.5, 0.25], ["Cu", "2d", 0, 0.5, 0.75], ["Sn", "4e", 0, 0, 0.3705]], "relaxed_in": "r²SCAN", "starting_structure": "a guess, made by putting other elements into a known structure and scaling its cell"}, "ground_state": {"method": "r²SCAN", "program": "our DFT code", "energy_above_hull_meV_per_atom": 102, "magnetic_order": "none"}, "notes_on_the_results": {"notes": ["By Löwdin's projections, Cu's d orbitals hold 9.75 electrons, and dxy + dx²−y² − (dxz + dyz)/2 − dz² is +0.01, with z along the axis of Vzz. These counts move charge from anions to cations, so they compare only between sites with like neighbours, and to about 0.03 electron. A positive imbalance makes Vzz more positive, but uneven p orbitals, which aren't counted, often outweigh it.", "At Y, Ni and Sn, a coarser mesh of k-points may change the gradient by up to a quarter, or by 0.04 × 10²¹ V/m² where it is small."]}, "run_times": {"this_property": ["Our DFT code, r²SCAN single point with electric field gradients, 2 runs (5 atoms): 29 s (1,944 k-points) and 50 s (4,000 k-points) on 4 vCPUs (AMD EPYC).", "Our DFT code, r²SCAN single point (5 atoms, 864 k-points): 23 s on 4 vCPUs (AMD EPYC).", "Together these used 6.8 vCPU-minutes."]}}